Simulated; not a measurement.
{"material": "amorphous Ta₆₈Al₂₅Zr₇ oxide", "family": "optical oxide films and glasses", "design": {"base": "Ta", "second": "Zr", "second_percent": 7, "third": "Al", "third_percent": 25, "fourth": null, "fourth_percent": 0}, "nominal_atomic_percent": {"Al": 7.78, "O": 68.9, "Ta": 21.15, "Zr": 2.18}, "method": "One cell of this glass, which learned potentials quenched from the melt and DFT then relaxed. One cell's values scatter about the glass's. Springs kept the hot anions from pairing. So fast a quench leaves more disorder than a real glass has, and the composition may really crystallise or unmix. VASP then calculated the cells in r²SCAN+rVV10 at one k-point, without spin. A cell counts as relaxed if no force is over 0.15 eV/Å. A learned potential proposes how the ions follow a strain or a field, and directions in which it slides are pinned. That can leave one cell's modulus a fifth too high. The moduli are Voigt's averages, an upper bound. Neighbours are counted within 1.32 times the cation's usual distance to its three nearest anions, and their means are over the cations. The mean bond length averages each kind of bond's median. The formation energy is from the elements' crystals and molecules, whose runs had their own cutoff and k-meshes, with no correction. The electrons' responses are plain r²SCAN's. The spectrum is of independent electrons on a finer mesh, with the empty bands raised by HSE06's shift. Tauc's line is fitted where α is 30,000 to 200,000 per cm, and no gap is given where it ends well below the cells' lowest transitions. The index is at 633 nm, from ε∞ in a finite field, with that spectrum's dispersion.", "check_against_measurements": {"summary": "Against measurements on dense films and bulk glasses of oxides and oxynitrides, this method's mean error, and its root-mean-square error in a change, were: density 1% low and 5% (45 cases); Young's modulus 18% low and 21% (29 cases); index 1% high and 3% (34 cases); dielectric constant κ 3% low and 37% (76 cases); Tauc gap 13% low and 23% (31 cases, and 1 with no value). Over amorphous materials of all sorts, they were 1% high and 2% for 50 bond lengths, and 1% high and 13% for 53 coordination numbers. No formation energy or thermal conductivity was compared.", "properties": {"density": {"bar": "met", "least_change_taken_as_resolved": "12%"}, "Young's modulus": {"bar": "missed, with an error in a change of 21% (23% among films), against a bar of 11% and 64% for predicting no change", "least_change_taken_as_resolved": "26%"}, "refractive index": {"bar": "missed, with an error in a change of 4.1% among films, against a bar of 3.5% and 19% for predicting no change", "least_change_taken_as_resolved": "7%"}, "dielectric constant κ": {"bar": "missed, with an error in a change of 37% (45% among films), against a bar of 15% and 90% for predicting no change", "least_change_taken_as_resolved": "57%"}, "Tauc gap": {"bar": "missed, with an error in a change of 23%, against a bar of 9% and 39% for predicting no change", "least_change_taken_as_resolved": "26%"}, "mean bond length": {"bar": "missed, with an error in a change of 2.7% among films, against a bar of 2% and 22% for predicting no change", "least_change_taken_as_resolved": "4%"}, "mean coordination number": {"bar": "missed, with an error in a change of 13% (15% among films), against a bar of 10% and 69% for predicting no change", "least_change_taken_as_resolved": "17%"}}}, "atoms_in_the_cell": {"Al": 8, "O": 71, "Ta": 22, "Zr": 2}, "density_g_per_cm3": 6.971, "youngs_modulus_gpa": 133.05, "mean_coordination": 5.75, "mean_bond_length_angstrom": 1.975, "formation_energy_ev_per_atom": -3.095, "bulk_modulus_gpa": 97.295, "shear_modulus_gpa": 52.296, "failures": [], "structure_from_the_learned_potential": {"cubic_cell_side_angstrom": 11.051, "positions_angstrom": {"Al": [[4.987, 8.151, 5.162], [5.336, 10.46, 3.702], [10.011, 8.111, 5.289], [6.951, 8.233, 7.07], [2.403, 10.005, 0.785], [9.395, 4.648, 8.965], [10.734, 9.282, 10.895], [1.51, 10.091, 8.72]], "O": [[5.249, 7.477, 0.295], [5.763, 7.364, 8.384], [9.979, 3.952, 3.058], [8.442, 7.658, 1.989], [9.953, 7.812, 10.325], [0.376, 2.377, 1.453], [5.844, 3.628, 8.627], [0.214, 0.982, 3.798], [10.725, 4.356, 7.838], [3.872, 7.255, 3.972], [3.274, 7.794, 9.506], [6.309, 6.967, 5.86], [7.509, 10.035, 0.897], [10.454, 4.464, 5.381], [8.669, 8.341, 6.464], [0.0, 9.228, 8.331], [8.752, 2.404, 1.188], [8.443, 3.358, 8.191], [9.851, 10.774, 10.606], [1.265, 0.755, 8.588], [5.717, 9.376, 6.466], [5.466, 0.73, 7.744], [7.84, 8.788, 8.669], [1.656, 6.928, 2.999], [3.808, 5.641, 1.706], [7.753, 4.418, 5.72], [8.877, 2.161, 4.597], [5.51, 3.023, 5.784], [5.685, 9.902, 10.114], [1.689, 3.642, 6.585], [1.614, 4.49, 2.593], [3.206, 1.315, 6.236], [6.226, 8.876, 3.83], [9.424, 0.234, 2.246], [1.355, 9.656, 10.478], [3.857, 9.627, 4.587], [9.004, 6.224, 8.327], [6.566, 1.409, 1.028], [5.549, 3.817, 0.477], [1.914, 10.3, 2.488], [10.868, 7.225, 6.667], [9.51, 9.475, 4.18], [5.3, 0.601, 5.028], [3.331, 0.204, 0.063], [3.102, 2.971, 8.424], [1.995, 5.966, 7.894], [10.675, 5.898, 1.65], [5.135, 1.716, 10.035], [7.614, 1.72, 6.614], [7.886, 4.973, 1.489], [0.525, 3.09, 9.852], [10.812, 9.213, 1.608], [7.779, 1.22, 9.752], [4.407, 5.02, 6.849], [10.054, 6.826, 4.139], [2.764, 3.463, 0.088], [3.264, 3.721, 4.491], [3.801, 7.639, 6.519], [7.123, 0.255, 3.593], [4.139, 5.443, 9.773], [6.548, 2.986, 3.308], [9.84, 4.865, 10.624], [1.592, 5.678, 4.949], [2.99, 8.404, 1.348], [5.221, 5.196, 4.008], [3.02, 10.04, 7.754], [10.619, 2.006, 6.955], [4.877, 10.626, 2.039], [7.627, 6.789, 10.524], [0.908, 9.015, 4.423], [1.698, 5.991, 11.013]], "Ta": [[6.748, 2.065, 8.409], [6.363, 8.077, 10.027], [3.366, 6.763, 0.164], [8.447, 0.558, 0.384], [4.329, 10.795, 6.677], [3.184, 5.399, 3.445], [1.056, 2.512, 8.209], [0.695, 5.497, 6.619], [3.762, 6.666, 8.048], [0.047, 5.438, 3.519], [11.034, 10.254, 3.16], [6.004, 5.058, 5.639], [4.2, 3.47, 10.026], [9.29, 3.134, 6.3], [6.96, 3.318, 1.52], [9.6, 7.983, 8.304], [10.146, 2.124, 2.706], [3.537, 3.149, 6.245], [2.503, 8.549, 3.372], [6.87, 1.763, 4.759], [5.172, 0.198, 0.262], [8.991, 6.35, 0.745]], "Zr": [[0.79, 4.233, 0.503], [7.911, 9.388, 2.835]]}}, "structure_relaxed_by_dft": {"cubic_cell_side_angstrom": 10.952, "positions_angstrom": {"Al": [[4.989, 8.085, 5.088], [5.156, 10.4, 3.554], [10.017, 8.05, 5.247], [6.931, 8.262, 7.059], [2.669, 10.133, 1.116], [9.235, 4.599, 8.837], [10.827, 9.145, 10.736], [1.894, 9.657, 8.955]], "O": [[5.073, 7.666, 0.211], [5.707, 7.527, 8.377], [9.748, 3.896, 2.919], [8.341, 7.464, 2.075], [9.823, 7.689, 10.372], [0.343, 2.358, 1.318], [5.903, 3.761, 8.561], [0.129, 0.977, 3.676], [10.349, 4.442, 7.501], [3.79, 7.154, 3.998], [3.014, 7.908, 9.341], [6.319, 6.951, 5.847], [7.383, 9.7, 0.642], [10.571, 4.188, 5.17], [8.686, 8.34, 6.464], [0.223, 8.938, 8.722], [8.635, 2.3, 1.006], [8.393, 3.211, 8.148], [9.843, 10.621, 10.493], [1.422, 0.456, 8.707], [5.767, 9.384, 6.288], [5.396, 0.825, 7.504], [7.852, 8.821, 8.635], [1.54, 6.826, 2.973], [3.774, 5.677, 1.674], [7.802, 4.387, 5.738], [8.804, 2.08, 4.484], [5.545, 3.01, 5.829], [5.411, 9.985, 9.867], [1.721, 3.611, 6.617], [1.622, 4.39, 2.556], [2.974, 1.293, 6.285], [6.021, 8.763, 3.654], [9.194, 0.16, 2.171], [1.588, 9.579, 10.741], [3.775, 9.557, 4.607], [8.804, 6.231, 8.357], [6.475, 1.283, 1.059], [5.426, 3.73, 0.533], [1.837, 10.202, 2.698], [10.809, 7.173, 6.709], [9.284, 9.323, 4.116], [5.04, 0.751, 4.797], [3.179, 0.551, 0.107], [3.219, 2.91, 8.341], [2.02, 5.907, 7.842], [10.565, 5.795, 1.618], [5.153, 1.817, 9.803], [7.628, 1.654, 6.509], [7.798, 4.87, 1.359], [0.58, 3.084, 9.52], [10.671, 9.102, 1.597], [7.645, 1.079, 9.571], [4.396, 5.025, 6.786], [9.987, 6.654, 4.217], [2.73, 3.544, 10.937], [3.293, 3.618, 4.442], [3.804, 7.638, 6.442], [6.947, 0.171, 3.541], [4.124, 5.58, 9.721], [6.539, 2.975, 3.305], [9.767, 4.788, 10.467], [1.673, 5.603, 4.905], [2.988, 8.354, 1.561], [5.224, 5.149, 4.001], [3.136, 9.898, 7.684], [10.631, 1.902, 6.935], [4.512, 10.502, 1.911], [7.431, 6.769, 10.518], [0.712, 8.865, 4.523], [1.627, 6.038, 10.908]], "Ta": [[6.672, 2.097, 8.274], [6.406, 8.257, 10.048], [3.264, 6.855, 0.246], [8.355, 0.419, 0.253], [4.258, 10.699, 6.489], [3.17, 5.304, 3.432], [1.246, 2.148, 8.104], [0.759, 5.395, 6.559], [3.762, 6.732, 8.006], [0.039, 5.292, 3.474], [10.81, 10.12, 3.136], [6.029, 5.036, 5.633], [4.229, 3.619, 9.898], [9.287, 3.047, 6.225], [6.916, 3.252, 1.494], [9.583, 7.899, 8.26], [9.984, 2.095, 2.568], [3.554, 3.096, 6.219], [2.372, 8.406, 3.478], [6.805, 1.702, 4.702], [5.017, 0.376, 0.122], [8.945, 6.325, 0.688]], "Zr": [[0.775, 4.184, 0.378], [7.752, 9.215, 2.732]]}}, "run_times": ["melt and quench on the learned potential PET-MAD-S 1.6 (with VASP's single points, to correct its pressure), 6 runs (99 to 103 atoms): 3,471 to 6,183 s each on 4 vCPUs (AMD EPYC, Intel Xeon).", "r²SCAN+rVV10 relaxation in VASP, 6 runs (99 to 103 atoms): 347 to 1,355 s each on 16 vCPUs (AMD EPYC, Intel Xeon).", "r²SCAN response to a field in VASP, 4 runs (99 to 103 atoms): 1,469 to 2,525 s each on 16 vCPUs (AMD EPYC).", "r²SCAN+rVV10 force constants in VASP, 4 runs (99 to 103 atoms): 502 to 973 s each on 16 vCPUs (AMD EPYC, Intel Xeon).", "r²SCAN+rVV10 elastic constants in VASP, 6 runs (99 to 103 atoms): 723 to 1,496 s each on 16 vCPUs (AMD EPYC, Intel Xeon).", "HSE06 levels in VASP, 4 runs (99 to 103 atoms): 234 to 315 s each on 16 vCPUs (AMD EPYC, Intel Xeon).", "r²SCAN optical spectrum in VASP, 4 runs (99 to 103 atoms): 503 to 949 s each on 16 vCPUs (AMD EPYC, Intel Xeon)."]}